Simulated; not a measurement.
{"formula": "Ag3AsSe4", "space_group": "I-42m", "property": "relaxed structure and formation energy", "method": {"name": "r²SCAN+rVV10", "program": "dft", "known_error": "On compounds with a large volume per atom in our tests, it missed measured formation enthalpies by 0.06 eV per atom and volumes by 1.7% on average. Its competing phases and elements may have used one too. Put on one zero, their energies agreed within 0.13 meV per atom in nine of ten, but about one magnetic run in fifty ended in another state."}, "notes": ["A learned potential took the relaxation's first steps, and DFT finished it. No distortion of lower symmetry was looked for, except any that an order of spins or orbitals brings, so the crystal may be unstable against one.", "The hull is built from a list of measured and predicted phases of these elements, in the same method. Most of those were relaxed by a learned potential and then loosely by DFT, which in a few left the potential's cell as it was.", "In our tests the cohesive energies of 22 transition metals missed by 0.4 eV per atom on average, and a compound carries its elements' errors in proportion.", "A label such as Ag1 counts that element's sites, in the structure's order.", "The formation energy is relative to fcc Ag, grey As and trigonal Se.", "r²SCAN+rVV10 puts Cu's and Ag's filled d levels too high, so such a compound's gap is typically 0.6 to 1.1 eV too narrow, and can close."], "caution": "Some of these results are doubtful; see the notes after them.", "structure": {"cell": {"a": 5.969, "c": 11.518}, "sites": [["Ag", "2a", 0, 0, 0], ["Ag", "4d", 0, 0.5, 0.25], ["As", "2b", 0, 0, 0.5], ["Se", "8i", 0.2289, 0.2289, 0.3814]], "relaxed_in": "r²SCAN+rVV10", "before_relaxation": {"source": "a guess, made by putting other elements into another crystal's structure, and relaxing or resizing it with learned potentials", "space_group": "I-42m", "cell": {"a": 5.966, "c": 11.77}, "sites": [["Ag", "2a", 0, 0, 0], ["Ag", "4d", 0, 0.5, 0.25], ["As", "2b", 0, 0, 0.5], ["Se", "8i", 0.2284, 0.2284, 0.3818]]}}, "values": {"formation_energy_eV_per_atom": -0.067, "energy_above_hull_meV_per_atom": 58, "cohesive_energy_eV_per_atom": 2.99, "band_gap_eV": 0.0, "states_at_fermi_level_per_eV_per_atom": 0.003, "unenhanced_sommerfeld_coefficient_mJ_per_K2_per_mol_of_atoms": 0.007, "density_g_per_cm3": 5.78, "volume_Å3_per_atom": 25.65, "magnetic_order": "none", "dimensions_of_bonding": 3, "is_polar": false, "nearest_neighbours_Å": {"As–Se": 2.37, "Ag–Se": 2.6}, "neighbours": {"Ag1": "4 Se at 2.67 Å [AgSe₄ tetrahedron, angles 105 to 118°]", "Ag2": "4 Se at 2.60 Å [AgSe₄ tetrahedron]", "As": "4 Se at 2.37 Å [AsSe₄ tetrahedron]", "Se": "1 As at 2.37 Å and 3 Ag (2 at 2.60 and 1 at 2.67 Å)"}, "lowest_mixture_of_other_formulas": [{"formula": "Ag3AsSe3", "space_group": "Pnma", "share_of_atoms": 0.583, "formation_energy_eV_per_atom": -0.136}, {"formula": "AgSe2", "space_group": "Pa-3", "share_of_atoms": 0.25, "formation_energy_eV_per_atom": -0.088, "structure_is_by_analogy": true}, {"formula": "AgAsSe2", "space_group": "R-3", "share_of_atoms": 0.167, "formation_energy_eV_per_atom": -0.141, "structure_is_by_analogy": true}], "energy_above_that_mixture_meV_per_atom": 58}, "notes_on_the_results": {"notes": ["The states at the Fermi level are averaged over about 0.1 eV. The mesh of k-points doesn't resolve so few, so they and the Sommerfeld coefficient are only rough.", "Through its 4 Se, each Ag shares corners with 8 Ag (Ag–Se–Ag 104 to 108°) and 4 As. Through its 4 Se, As shares corners with 12 Ag.", "Another structure of this formula, one built by analogy with a form of Ag₃PSe₄, in space group Pmn2_1, lies 19 meV per atom below the crystal. That structure has a formation energy of −0.085 eV per atom and 24.6 Å³ per atom, and is listed with 16 atoms in its primitive cell. On its own mesh of k-points, that structure's gap is 0.3 eV in r²SCAN+rVV10 (a full calculation, which looks between those k-points, may find it up to 1 eV narrower, or closed).", "The relaxed crystal is itself among the listed phases, one built by analogy with a form of Cu₃AsSe₄.", "No lower state came from starting with parallel spins.", "Any gap is under 0.05 eV, as the valence and conduction bands touch or nearly do. They are at most 0.03 eV apart."]}, "run_times": {"relaxation_and_ground_state": ["The learned potential PET-MAD, first guess at the structure, which DFT may not use (8 atoms): 14 s on 4 vCPUs (AMD EPYC).", "r²SCAN+rVV10 single point, 5 runs (8 atoms): from 9 s (147 k-points, light settings) to 23 s (432 k-points) on 4 vCPUs (AMD EPYC), summing to 74 s.", "r²SCAN+rVV10 relaxation (8 atoms, 200 k-points, 6 steps): 28 s on 16 vCPUs (AMD EPYC).", "r²SCAN+rVV10 single point with band energies, 2 runs (8 atoms, 245 k-points): 16 s (bands at 105 k-points) and 22 s (bands at 336 k-points) on 16 vCPUs (AMD EPYC).", "r²SCAN+rVV10 single point with band energies (8 atoms, 245 k-points, bands at 3 k-points): 15 s on 4 vCPUs (AMD EPYC).", "Together these used 24 vCPU-minutes."]}}